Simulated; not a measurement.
{"formula": "LaCuOSe", "space_group": "P4/nmm", "property": "Seebeck coefficient against doping and temperature", "of": {"carriers": "holes"}, "method": {"name": "Boltzmann equation at a constant relaxation time, on HSE06's bands with spin–orbit coupling", "program": "The DFT code and BoltzTraP2 26.3.1", "known_error": "In our only tests with gaps over 1 eV in r²SCAN, on three oxides and TiCoSb, whose gaps reach 2.2 eV, it fell short of all 14 measured coefficients, typically by a third. Our tests had bands that were fitted to HSE06's levels at fewer k-points. Our checks add no k-points between the lines that a note describes, so a value can occasionally be off by several times what they show, above all where many bands cross near an edge, as in a supercell."}, "notes": ["Each mass is that of one parabolic band with as many holes and the same conductivity or Seebeck coefficient.", "The values without an axis are for grains of all orientations side by side.", "While one sign of carrier conducts, the coefficient depends on how the relaxation time changes with energy, and not on its length. The second set of values has scattering in proportion to the density of states, which in doped crystals missed measurements by more, nearly always falling short, and sometimes had the wrong sign.", "Doping only moves the Fermi level in the static crystal's bands, which is crude at 10²¹ per cm³. Phonon drag and polarons are left out, and whether the crystal can be so doped or so heated isn't calculated.", "The remaining notes are on the crystal's structure and ground state.", "r²SCAN puts Cu's and Ag's filled d levels too high, so such a compound's gap is typically 0.6 to 1.1 eV too narrow, and can close."], "values": {"net_doping_per_cm3": [1e+18, 1e+19, 1e+20, 1e+21], "seebeck_coefficient_microvolt_per_K": {"300 K": [479, 287, 136, 51], "600 K": [610, 414, 232, 93], "900 K": [681, 484, 292, 127]}, "seebeck_coefficient_with_scattering_by_density_of_states_microvolt_per_K": {"300 K": [398, 206, 59, 24], "600 K": [512, 316, 140, 50], "900 K": [587, 390, 203, 74]}, "seebeck_coefficient_by_axis_microvolt_per_K": {"a": {"300 K": [480, 289, 138, 53], "600 K": [614, 417, 235, 95], "900 K": [684, 487, 295, 128]}, "c": {"300 K": [464, 271, 109, 19], "600 K": [570, 373, 188, 52], "900 K": [636, 438, 247, 102]}}, "conductivity_over_relaxation_time_1e18_per_ohm_m_s": {"300 K": [0.035, 0.34, 2.9, 22], "600 K": [0.028, 0.27, 2.6, 21], "900 K": [0.024, 0.24, 2.3, 20]}, "conductivity_over_relaxation_time_by_axis_1e18_per_ohm_m_s": {"a": {"300 K": [0.048, 0.47, 4.0, 31], "600 K": [0.038, 0.38, 3.6, 30], "900 K": [0.034, 0.33, 3.3, 28]}, "c": {"300 K": [0.01, 0.1, 0.76, 3.0], "600 K": [0.0065, 0.064, 0.55, 2.7], "900 K": [0.0045, 0.045, 0.41, 2.5]}}, "fermi_level_below_the_valence_band_top_eV": {"300 K": [-0.08, -0.01, 0.07, 0.25], "600 K": [-0.23, -0.1, 0.03, 0.23], "900 K": [-0.4, -0.22, -0.04, 0.21]}, "conductivity_mass_in_electron_masses": {"300 K": [0.8, 0.82, 0.96, 1.3], "600 K": [1.0, 1.0, 1.1, 1.4], "900 K": [1.2, 1.2, 1.2, 1.4]}, "seebeck_mass_in_electron_masses": {"300 K": [0.89, 0.92, 1.1, 1.7], "600 K": [1.2, 1.2, 1.4, 1.7], "900 K": [1.4, 1.4, 1.5, 1.6]}, "highest_power_factor_over_relaxation_time_1e10_W_per_m_K2_s": {"300 K": 6.3, "600 K": 19, "900 K": 32}, "doping_at_that_power_factor_per_cm3": {"300 K": 4e+20, "600 K": 6e+20, "900 K": 8e+20}, "seebeck_coefficient_at_that_power_factor_microvolt_per_K": {"300 K": 80, "600 K": 124, "900 K": 144}, "with_a_coefficient_of_at_least_100_microvolt_per_K": {"highest_power_factor_over_relaxation_time_1e10_W_per_m_K2_s": {"300 K": 6.1}, "doping_at_that_power_factor_per_cm3": {"300 K": 2e+20}, "seebeck_coefficient_at_that_power_factor_microvolt_per_K": {"300 K": 101}}, "gap_of_these_bands_eV": 2.64}, "structure": {"origin_choice": 2, "cell": {"a": 4.057, "c": 8.815}, "sites": [["La", "2c", 0.25, 0.25, 0.3596], ["Cu", "2a", 0.75, 0.25, 0], ["O", "2b", 0.75, 0.25, 0.5], ["Se", "2c", 0.25, 0.25, 0.8331]], "relaxed_in": "r²SCAN", "starting_structure": "a measured one from the Crystallography Open Database"}, "ground_state": {"method": "r²SCAN", "program": "dft", "energy_above_hull_meV_per_atom": 0, "magnetic_order": "none"}, "notes_on_the_results": {"notes": ["HSE06's levels were calculated at every k-point. A rough fit to them, from r²SCAN's bands, served only to choose the first of those k-points.", "The bands have a gap of 2.64 eV, against a gap of 1.79 eV in r²SCAN with spin–orbit coupling. HSE06 places f bands only roughly, so these results would be unreliable if the narrow f bands of La lay near a band edge, which this calculation doesn't tell.", "Within 0.3 eV of their top, the valence bands have maxima at Γ (one valley) and at Γ (one valley, 0.14 eV lower).", "The sums count the calculated bands' states within 1.2 eV of the band edges, with BoltzTraP2's limit on the Fermi function's argument (fd._FD_XMAX) set to 60. For the second set, our script finds the mean squared velocity at each energy in bins of 0.005 meV, on up to eight randomly shifted k-meshes.", "BoltzTraP2 interpolated the bands from 307 k-points that symmetry leaves distinct, and misses further points near the edges by about 1 meV. The crystal's lattice planes lie up to 8.8 Å apart, so each k-point near a band edge was put on a line of 12 across the zone, at right angles to those planes. As a check, the sums were repeated with lines of half as many, and with a Fourier series that is smoother from one line to the next, each time with other random shifts. That changes the given tables of Seebeck coefficients and conductivities by 1% or less, with a coefficient's size taken as at least 86 μV/K and at most 500.", "The highest power factor is sought among the dopings of 10¹⁷ to 10²¹ per cm³ that give the coefficient the carriers' own sign, and leave the Fermi level within 0.5 eV of the gap. At 300 K its coefficient is under 100 μV/K in size, so the carriers' own conduction of heat would leave a poor thermoelectric."]}, "run_times": {"this_property": ["r²SCAN+SOC single point with band energies, 3 runs (8 atoms, 64 k-points): from 12 s (bands at 40 k-points) to 15 s (bands at 50 k-points) on 16 vCPUs (AMD EPYC), summing to 41 s.", "r²SCAN+SOC single point with band energies, 3 runs (8 atoms, 64 k-points): from 19 s (bands at 16 k-points) to 25 s (bands at 22 k-points) on 4 vCPUs (AMD EPYC), summing to 67 s.", "Gaussian-process model of a hybrid's correction to the bands, 5 runs: 1 to 2 s each on 4 vCPUs (Intel Xeon), summing to 7 s.", "HSE06+SOC single point with band energies, 4 runs (8 atoms, 32 k-points, light settings): from 55 s to 63 s (both of those: bands at 13 k-points) on 16 vCPUs (AMD EPYC), summing to 3.9 min.", "HSE06+SOC single point with band energies, 3 runs (8 atoms, 32 k-points, light settings): from 6.1 min (bands at 88 k-points) to 10 min (bands at 165 k-points) on 16 vCPUs (Intel Xeon), summing to 24 min.", "BoltzTraP2, band interpolation and Boltzmann transport, 3 runs (8 atoms, 8 bands): from 14 s (218 irreducible k-points) to 18 s (307 irreducible k-points) on 4 vCPUs (AMD EPYC), summing to 49 s.", "BoltzTraP2, band interpolation and search for valleys (8 atoms, 8 bands, 121 irreducible k-points): 4 s on 4 vCPUs (AMD EPYC).", "Together these used 7.8 vCPU-hours."]}}